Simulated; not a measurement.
{"formula": "Ba2CaCuSb2F14", "space_group": "C2/c", "property": "refractive index and optical absorption", "method": {"name": "r²SCAN by independent particles, moved to HSE06's gap, without excitons, local fields, phonons or spin–orbit coupling", "program": "dft", "known_error": "We have no test on magnets, and in our tests on 54 other crystals with direct gaps over 1.2 eV, it missed the refractive index measured below the gap by 3% on average."}, "notes": ["In a magnet one shift for all transitions is crude, and those within an ion's own shell, which colour many such crystals, are missing. If p, d or f levels of Sb form a band edge, spin–orbit coupling mixes them, which can brighten a weak or forbidden transition, though not one that parity forbids, and can shrink the spread between polarisations.", "The onsets share the error of HSE06's gap. In our tests on 44 magnetic insulators of 3d metals, HSE06 missed the measured gap, mostly an edge of absorption, by 0.7 eV on average, and was usually too wide.", "Coordinates of k are in the reciprocal axes of the conventional cell.", "The remaining notes are on the crystal's structure and ground state.", "r²SCAN can choose the wrong magnetic order, or give one to a crystal that really has none."], "caution": "Some of these results are doubtful; see the notes after them.", "values": {"refractive_index_at_long_wavelengths": 1.58, "electronic_permittivity": 2.49, "refractive_index_at_589_nm": 1.59, "refractive_index_at_589_nm_by_polarisation": {"at 40° from c": 1.59, "along b": 1.59, "at 44° from a": 1.6}, "birefringence_at_long_wavelengths": 0.013, "birefringence_at_589_nm": 0.014, "abbe_number": 57, "onset_of_direct_absorption_at_1_per_μm_eV": 4.3, "onset_above_band_gap_eV": 0.12, "onset_of_direct_absorption_at_10_per_μm_eV": 7.2, "direct_absorption_at_589_nm_per_μm": 0, "efficiency_of_an_ideal_solar_cell_0.5_μm_thick_by_direct_absorption_percent": 0.0}, "structure": {"cell": {"a": 14.301, "b": 5.304, "c": 16.402, "beta": 93.95}, "sites": [["Ba", "8f", 0.1699, 0.4184, 0.1214], ["Ca", "4e", 0, 0.9442, 0.25], ["Cu", "4a", 0, 0, 0], ["Sb", "8f", 0.1249, 0.4517, 0.3754], ["F", "8f", 0.0063, 0.3976, 0.6666], ["F", "8f", 0.0236, 0.0967, 0.1133], ["F", "8f", 0.0697, 0.2938, 0.5192], ["F", "8f", 0.1188, 0.2336, 0.2618], ["F", "8f", 0.1562, 0.2396, 0.954], ["F", "8f", 0.1552, 0.2786, 0.7938], ["F", "8f", 0.2268, 0.0828, 0.6267]], "relaxed_in": "r²SCAN", "starting_structure": "a calculated one from the Materials Project"}, "ground_state": {"method": "r²SCAN", "program": "dft", "energy_above_hull_meV_per_atom": 68, "magnetic_order": "ferromagnetic", "kind_of_order_is_decided_in_this_method": false}, "notes_on_the_results": {"notes": ["Every transition is moved up by 2.08 eV, which makes the least direct gap 4.18 eV, as in HSE06. That is also its band gap.", "The transition across r²SCAN's least direct gap, at the zone-boundary point k = (0.5, 0.5, 0), is forbidden or nearly so: its Kane energy 2|p|²/m is under 0.01 eV. The first transition at that point whose mean Kane energy is 1 eV or more lies 2.98 eV higher.", "Some polarisation reaches 1 per μm at 4.22 eV, but from 4.50 to 6.40 eV none does, and only at 7.08 eV do they all. The first polarisation lies nearly perpendicular to the ab plane and the last at 24° from a, 71° apart. In between, the strongest absorption falls back to 0.00 per μm, at 5.17 eV.", "Up to 11 eV, the mean ε₂, smoothed by 0.1 eV, has peaks of 2.0 at 7.4 eV and 2.7 at 8.5 eV.", "A weaker band lies below the main absorption, and the onset at 1 per μm may be either's.", "The remaining notes are on the crystal's structure and ground state.", "The crystal's relaxation moved far from the starting structure.", "The magnetic order is undecided, since the lowest states are too close to rank with confidence.", "Without a U, the gap in r²SCAN of a compound with moments on an open d shell can be several times too narrow."]}, "run_times": {"this_property": ["HSE06 single point with band energies (40 atoms, 12 k-points, bands at 4 k-points, spin-polarised): 2.5 min on 32 vCPUs (Intel Xeon).", "r²SCAN single point with independent-particle optics (40 atoms, 80 k-points, 40-point k-mesh for the optics, 336 bands, k·p interpolation between the k-points, spin-polarised): 6.2 min on 16 vCPUs (Intel Xeon).", "r²SCAN single point with independent-particle optics (40 atoms, 80 k-points, 1 k-point for the optics, 89 empty bands, spin-polarised): 94 s on 16 vCPUs (AMD EPYC).", "Together these used 3.4 vCPU-hours."]}}